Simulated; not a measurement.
{"formula": "Sc4Pt3Ag", "space_group": "R-3m", "property": "relaxed structure and formation energy", "method": {"name": "r²SCAN", "program": "our DFT code", "known_error": "On alloys and other crystals with few anions or none in our tests, it missed measured formation enthalpies by 0.05 eV per atom and volumes by 1.5% on average. Its competing phases and elements may have used one too. Put on one zero, their energies agreed within 0.13 meV per atom in nine of ten, but about one magnetic run in fifty ended in another state."}, "notes": ["A learned potential took the relaxation's first steps, and DFT finished it. No distortion of lower symmetry was looked for, except any that an order of spins or orbitals brings, so the crystal may be unstable against one.", "The values with spin–orbit coupling rest on a further run, with no atom moved. All the others leave it out. In our tests on six compounds, our DFT code and VASP differed by 0.01 eV per atom on average in the coupling's effect on the formation energy.", "The hull is built from a list of measured and predicted phases of these elements, in the same method. Most of those were relaxed by a learned potential and then loosely by DFT, which in a few left the potential's cell as it was.", "In our tests the cohesive energies of 22 transition metals missed by 0.4 eV per atom on average, and a compound carries its elements' errors in proportion.", "The states at the Fermi level are averaged over about 0.1 eV.", "A label such as Sc1 counts that element's sites, in the structure's order.", "The formation energy is relative to hcp Sc (ferromagnetic in r²SCAN, unlike the real metal; the moments lower it by about 40 meV per atom), fcc Pt and fcc Ag.", "Our list of phases has no other structure of this formula, so none was compared."], "values": {"formation_energy_eV_per_atom": -1.071, "energy_above_hull_meV_per_atom": 5, "cohesive_energy_eV_per_atom": 5.57, "band_gap_eV": 0.0, "states_at_fermi_level_per_eV_per_atom": 0.6, "unenhanced_sommerfeld_coefficient_mJ_per_K2_per_mol_of_atoms": 1.41, "density_g_per_cm3": 9.98, "volume_Å3_per_atom": 18.15, "magnetic_order": "none", "formation_energy_with_spin_orbit_eV_per_atom": -1.054, "band_gap_with_spin_orbit_eV": 0.0, "states_at_fermi_level_with_spin_orbit_per_eV_per_atom": 0.51, "dimensions_of_bonding": 3, "is_polar": false, "nearest_neighbours_Å": {"Sc–Pt": 2.81, "Sc–Ag": 2.89}, "neighbours": {"Sc1": "5 Pt (1 at 2.81, 3 at 2.83 and 1 at 2.87 Å), 3 Ag at 2.89 Å and 6 Sc (3 at 3.31 and 3 at 3.39 Å)", "Sc2": "7 Pt (3 at 2.85, 1 at 2.87 and 3 at 2.91 Å), 1 Ag at 2.94 Å and 6 Sc (3 at 3.24 and 3 at 3.31 Å)", "Pt1": "8 Sc (2 at 2.81 and 6 at 2.85 Å) [cube]", "Pt2": "8 Sc (3 at 2.83, 2 at 2.87 and 3 at 2.91 Å) and 3 Ag at 3.28 Å", "Ag": "8 Sc (6 at 2.89 and 2 at 2.94 Å) and 6 Pt at 3.28 Å"}, "shortest_distances_of_other_pairs_Å": {"Pt–Pt": 3.35}, "lowest_mixture_of_other_formulas": [{"formula": "ScPt", "space_group": "Cmcm", "share_of_atoms": 0.5, "formation_energy_eV_per_atom": -1.32, "structure_is_from": "OQMD"}, {"formula": "Sc3Pt2", "space_group": "P-3m1", "share_of_atoms": 0.312, "formation_energy_eV_per_atom": -1.157, "structure_is_from": "OQMD"}, {"formula": "ScAg2", "space_group": "I4/mmm", "share_of_atoms": 0.188, "formation_energy_eV_per_atom": -0.292, "structure_is_from": "the Materials Project"}], "energy_above_that_mixture_meV_per_atom": 5}, "structure": {"cell": {"a": 4.679, "c": 22.976}, "sites": [["Sc", "6c", 0, 0, 0.1222], ["Sc", "6c", 0, 0, 0.3722], ["Pt", "3a", 0, 0, 0], ["Pt", "6c", 0, 0, 0.2472], ["Ag", "3b", 0, 0, 0.5]], "relaxed_in": "r²SCAN", "before_relaxation": {"source": "a calculated one from the Alexandria database", "space_group": "R-3m", "cell": {"a": 4.701, "c": 23.086}, "sites": [["Sc", "6c", 0, 0, 0.1221], ["Sc", "6c", 0, 0, 0.3721], ["Pt", "3a", 0, 0, 0], ["Pt", "6c", 0, 0, 0.2471], ["Ag", "3b", 0, 0, 0.5]]}}, "notes_on_the_results": {"notes": ["The ScPt in the mixture lies 15 meV per atom below a measured form, which is in space group Pm-3m (COD 1523662).", "The relaxed crystal is itself among the listed phases, one from Alexandria.", "No lower state came from starting with parallel spins."]}, "run_times": {"relaxation_and_ground_state": ["The learned potential PET-MAD, first guess at the structure, which DFT may not use (8 atoms): 12 s on 4 vCPUs (AMD EPYC).", "Our DFT code, r²SCAN single point, 5 runs (8 atoms): from 8 s (256 k-points, light settings) to 17 s (256 k-points, spin-polarised, light settings) on 4 vCPUs (AMD EPYC), summing to 66 s.", "Our DFT code, r²SCAN relaxation (8 atoms, 256 k-points, 5 steps): 20 s on 4 vCPUs (AMD EPYC).", "Our DFT code, r²SCAN single point with band energies (8 atoms, 338 k-points, bands at 154 k-points): 30 s on 4 vCPUs (AMD EPYC).", "Our DFT code, r²SCAN single point with density of states (8 atoms, 108 k-points, 864-point k-mesh for the density of states): 10 s on 4 vCPUs (AMD EPYC).", "Our DFT code, r²SCAN+SOC single point with density of states (8 atoms, 108 k-points, 864-point k-mesh for the density of states): 17 s on 16 vCPUs (AMD EPYC).", "Together these used 14 vCPU-minutes."]}}